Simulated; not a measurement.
{"formula": "LaZr9O20", "space_group": "P1", "property": "surface energy and band edges", "of": {"face": "(0 0 1)", "terminations": ["O, with Zr at 0.35 Å beneath it as cut", "O, with O at 0.37 Å and Zr2O at 0.70 Å beneath it as cut"]}, "method": {"name": "r²SCAN on a slab", "program": "dft"}, "notes": ["The cut breaks 20.4 Zr–O (2.05 to 2.35 Å) bonds per nm², for the two new faces together.", "The slab's two sides differ, so its energy and stress are their means, and any pair of numbers is in the order of the terminations.", "The slab is bare and stoichiometric. A learned potential (PET-OMat) chose its cut.", "The remaining notes are on the crystal's structure and ground state.", "Where the moments lie on non-metals, the gap in r²SCAN can be far narrower than a hybrid functional's.", "r²SCAN can choose the wrong magnetic order, or give one to a crystal that really has none."], "caution": "Some of these results are doubtful; see the notes after them.", "values": {"mean_surface_energy_J_per_m2": null, "ionisation_energy_eV": null, "electron_affinity_eV": null}, "structure": {"cell": {"a": 6.369, "b": 7.333, "c": 8.425, "alpha": 75.19, "beta": 77.26, "gamma": 71.09}, "sites": [["La", "1a", -0.0005, -0.0017, 0.0002], ["Zr", "1a", 0.1982, 0.3097, 0.6034], ["Zr", "1a", 0.2042, 0.8151, 0.6034], ["Zr", "1a", 0.3876, 0.1026, 0.2209], ["Zr", "1a", 0.4182, 0.6161, 0.2086], ["Zr", "1a", 0.5881, 0.9139, 0.8062], ["Zr", "1a", 0.6098, 0.4273, 0.7934], ["Zr", "1a", 0.794, 0.7022, 0.4175], ["Zr", "1a", 0.804, 0.2099, 0.4014], ["Zr", "1a", 0.9769, 0.5021, 0.0102], ["O", "1a", 0.0221, 0.2074, 0.1708], ["O", "1a", 0.133, 0.5645, 0.4226], ["O", "1a", 0.1518, 0.6472, 0.0929], ["O", "1a", 0.1806, 0.1349, 0.4433], ["O", "1a", 0.2421, 0.9838, 0.7498], ["O", "1a", 0.3171, 0.5166, 0.6894], ["O", "1a", 0.3432, 0.3542, 0.0059], ["O", "1a", 0.3996, 0.9186, 0.052], ["O", "1a", 0.4083, 0.7928, 0.3716], ["O", "1a", 0.5124, 0.3152, 0.283], ["O", "1a", 0.5332, 0.1593, 0.6024], ["O", "1a", 0.5982, 0.7265, 0.6439], ["O", "1a", 0.6222, 0.5825, 0.9652], ["O", "1a", 0.6679, 0.1326, 0.8807], ["O", "1a", 0.7227, 0.9593, 0.2451], ["O", "1a", 0.7698, 0.547, 0.2409], ["O", "1a", 0.8138, 0.3868, 0.5571], ["O", "1a", 0.9165, 0.9131, 0.5008], ["O", "1a", 0.9274, 0.7721, 0.8309], ["O", "1a", 0.9814, 0.3438, 0.8278]], "relaxed_in": "r²SCAN", "starting_structure": "a calculated one from the Alexandria database", "slab": {"atoms": 90, "thickness_A": 24.2, "surface_cell": {"a": 6.37, "b": 7.33, "gamma": 71.1}}}, "ground_state": {"method": "r²SCAN", "program": "dft", "energy_above_hull_meV_per_atom": 80, "magnetic_order": "ferromagnetic", "kind_of_order_is_decided_in_this_method": false}, "notes_on_the_results": {"notes": ["As cut, the slab has an electric field inside, from a polar cut or from charge that passes between its sides, and it wasn't relaxed. Another termination of this face needn't have one. Such a field tilts a slab's levels, and makes its energy depend on its thickness. So its figures are unreliable, and none is given as a value.", "The remaining notes are on the crystal's structure and ground state.", "Learned potentials relaxed some other structures of this formula and put them higher, and DFT didn't calculate them, so one may still be lower.", "The magnetic order is undecided, since the lowest states are too close to rank with confidence.", "The gap depends on the order: in r²SCAN and on the same k-points, another state, with opposed spins and no net moment, has a gap that is 0.07 eV wider."], "on_the_method": {"known_error": "None applies, since it gives no value."}}, "run_times": {"this_property": ["The learned potential PET-OMat, first guess at the structure, which DFT may not use (30 atoms): 16 s on 4 vCPUs (AMD EPYC).", "The learned potential PET-OMat, screening and relaxations of candidate slabs, 8 runs: from 9 s (at most 96 atoms) to 9.0 min (at most 200 atoms, 9 faces) on 16 vCPUs, summing to 24 min.", "r²SCAN single point, 26 runs (spin-polarised): from 17 s (30 atoms, 48 k-points) to 14 min (180 atoms, 6 k-points, cell with vacuum) on 16 vCPUs, summing to 2.0 h.", "r²SCAN single point, 3 runs (180 atoms, spin-polarised, cell with vacuum): from 20 min (30 k-points) to 48 min (32 k-points) on 32 vCPUs (Intel Xeon), summing to 1.7 h.", "r²SCAN single point (30 atoms, 99 k-points, spin-polarised): 2.2 min on 4 vCPUs (Intel Xeon 6975P-C).", "r²SCAN relaxation in a fixed cell, 4 runs (spin-polarised, cell with vacuum): from 89 s (60 atoms, 4 k-points, 14 steps) to 15 min (180 atoms, 6 k-points, 16 steps) on 16 vCPUs, summing to 32 min.", "r²SCAN relaxation in a fixed cell (60 atoms, 25 k-points, spin-polarised, cell with vacuum, 10 steps): 18 s on one H100 GPU.", "r²SCAN single point with band energies, 3 runs (spin-polarised): from 14 s (30 atoms, 24 k-points, bands at 1 k-point) to 12 min (180 atoms, 9 k-points, bands at 14 k-points, cell with vacuum) on 16 vCPUs (AMD EPYC), summing to 25 min.", "HSE06 single point with band energies (30 atoms, 24 k-points, bands at 4 k-points, spin-polarised): 97 s on 16 vCPUs (AMD EPYC).", "HSE06 single point (60 atoms, 9 k-points, spin-polarised, cell with vacuum): 13 min on 16 vCPUs (Intel Xeon).", "Together these used 112 vCPU-hours and 18 s of an H100.", "These runs were for 7 cuts of its faces together."]}}